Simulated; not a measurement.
{"formula": "RbPbBiBr6", "space_group": "P-31c", "property": "orbital make-up of the electronic states", "method": {"name": "r²SCAN+rVV10, with Löwdin's projections of the states", "program": "our DFT code", "known_error": "In our tests on 61 crystals, our DFT code and VASP agreed within 0.05 eV on a centre and 1 point on a share nine times in ten, but another choice of orbitals often changes a share by 10 to 60% of itself, and typically moves a centre by 0.1 eV, or by 0.3 for an early metal's d and 0.7 for a metal's p."}, "notes": ["Our DFT code projects the states on free atoms' orbitals, made orthogonal by Löwdin's method, and our own script averages over energy, so counts and shares are approximate.", "A shell's centre is the mean energy of the middle 80% of its filled states, over all its element's atoms, and its marks are the means around their 10% and 90% points. Its count includes its share of the bonds, so a formally empty shell has one too.", "Energies are from the valence-band top, and states are counted down to −17 eV. A shell may have gaps between its marks, so its centre is a mean and needn't be a level. Weight in a distant band can pull a mark far out, and the centre too.", "The shares of the highest filled and the lowest empty state are means over any states that are degenerate with them. Those within 0.3 eV can differ, since a flatter band nearby can outweigh that state.", "The rest of the states lies in shells that aren't named, such as most elements' outer s, or in no orbital, as between the atoms. Most metals' empty p shells aren't projected on, so their neighbours' counts and shares take in part of that weight.", "These states are calculated without spin–orbit coupling, which would split Bi 6p, Br 4p, Pb 6p and Rb 4p.", "The remaining notes are on the crystal's structure and ground state.", "Without spin–orbit coupling, the gap in r²SCAN+rVV10 of a compound of Pb, Bi or Po can be far wider than the real one, as it is in PbTe and Bi₂Te₃.", "With spin–orbit coupling a gap in r²SCAN+rVV10 is usually too narrow, so it needn't be nearer the real one than the gap without."], "values": {"filled_shells": {"Rb 4p": {"electrons_per_atom": 6.0, "centre_eV": -9.25, "lower_mark_eV": -9.3, "upper_mark_eV": -9.2}, "Pb 6s": {"electrons_per_atom": 2.0, "centre_eV": -6.06, "lower_mark_eV": -7.3, "upper_mark_eV": -0.1}, "Pb 6p": {"electrons_per_atom": 1.3, "centre_eV": null, "lower_mark_eV": null, "upper_mark_eV": -1.6}, "Bi 6s": {"electrons_per_atom": 2.0, "centre_eV": -9.26, "lower_mark_eV": -12.4, "upper_mark_eV": -2.6}, "Bi 6p": {"electrons_per_atom": 2.0, "centre_eV": null, "lower_mark_eV": null, "upper_mark_eV": -2.6}, "Br 4p": {"electrons_per_atom": 5.4, "centre_eV": -1.35, "lower_mark_eV": -2.9, "upper_mark_eV": -0.4}}, "shares_within_0.3_eV_of_the_valence_band_top_percent": {"Br 4p": 84, "Pb 6s": 10, "Bi 6s": 5, "the rest": 1}, "shares_within_0.3_eV_of_the_conduction_band_bottom_percent": {"Bi 6p": 44, "Pb 6p": 26, "Br 4p": 17, "the rest": 13}, "shares_of_the_highest_filled_state_percent": {"Br 4p": 83, "Pb 6s": 15, "Bi 6s": 1, "the rest": 1}, "shares_of_the_lowest_empty_state_percent": {"Bi 6p": 38, "Pb 6p": 29, "Br 4p": 12, "the rest": 21}}, "structure": {"cell": {"a": 7.629, "c": 14.049}, "sites": [["Rb", "2b", 0, 0, 0], ["Pb", "2c", "1/3", "2/3", 0.25], ["Bi", "2d", "2/3", "1/3", 0.25], ["Br", "12i", 0.0155, 0.3816, 0.6285]], "relaxed_in": "r²SCAN+rVV10", "starting_structure": "a calculated one from the Alexandria database"}, "ground_state": {"method": "r²SCAN+rVV10", "program": "our DFT code", "energy_above_hull_meV_per_atom": 37, "magnetic_order": "none"}, "notes_on_the_results": {"notes": ["Part of Pb 6p lies far down, among the s bands, which pull its lower mark down to −13.8 eV, and can pull its centre too, which comes out at −3.46 eV, so neither is given as a value.", "Part of Bi 6p lies far down, among the s bands, which pull its lower mark down to −12.3 eV, and can pull its centre too, which comes out at −3.79 eV, so neither is given as a value.", "The highest energy at which Rb 4p holds most of the states is −9.13 eV, and the next band begins 2.35 eV above that."]}, "run_times": {"this_property": ["Our DFT code, r²SCAN+rVV10 single point with density of states (18 atoms, 48 k-points, 324-point k-mesh for the density of states): 21 s on 16 vCPUs (AMD EPYC)."]}}